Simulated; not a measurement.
{"formula": "GaAl3As4", "space_group": "P-43m", "property": "vacancy", "of": {"defect": "Al vacancy", "charge": 0}, "method": {"name": "r²SCAN supercell, relaxed in a fixed cell", "program": "dft", "known_error": "In 25 pure metals the vacancy's energy was 0.3 eV from the measured one on average and up to 1.1 eV off, and five vacancies other than O's in compounds with a gap were 0.2 to 1.1 eV too low; no alloy or metallic compound was checked, and of magnetic compounds only two oxides, whose O vacancies were 0.3 and 0.9 eV too high."}, "notes": ["It is in a supercell of 64 atoms that repeats every 11.4 Å.", "In the compound the chemical potential of Al is at most its element's, and wherever it is lower, the vacancy costs less by as much.", "Only the neutral defect was calculated, though in a crystal with a gap a charged one may cost less.", "The remaining notes are on the crystal's structure and ground state.", "The gap in r²SCAN is typically 20 to 30% too narrow, by our tests."], "caution": "Some of these results are doubtful; see the notes after them.", "values": {"formation_energy_with_its_atom_put_in_its_element_eV": 4.61, "the_same_with_no_atom_moved_eV": 4.73, "element_as": "fcc Al (space group Fm-3m)", "change_of_net_moment_muB": null}, "structure": {"cell": {"a": 5.677}, "sites": [["Ga", "1a", 0, 0, 0], ["Al", "3c", 0, 0.5, 0.5], ["As", "4e", 0.2504, 0.2504, 0.2504]], "relaxed_in": "r²SCAN", "starting_structure": "an ordered model of a disordered alloy, made by putting other elements into a structure from the Materials Project or the Crystallography Open Database and relaxing it with the learned potential PET-OMat"}, "ground_state": {"method": "r²SCAN", "program": "dft", "energy_above_hull_meV_per_atom": 3, "magnetic_order": "none"}, "notes_on_the_results": {"notes": ["The energy with no atom moved is rough, since it adds the gain by relaxing as found on the relaxation's coarser k-points.", "Relaxing moves the nearest atoms: 4 As by 0.14 Å inwards.", "It has a moment of 2.66 μB. This cell's electrons don't divide between the spins in whole numbers, as a lone defect's would, so its moment is unsure. The crystal's gap in r²SCAN is 1.52 eV, and the vacancy leaves 3.0 empty states in it, about 0.4 eV above the valence band (from −0.5 to 0.6 eV in this cell).", "The final run's finer k-points raised the vacancy's energy by 0.18 eV, which is included. A learned potential (PET-OMat) gave DFT its first guess, and found no other low minimum by pushing the atoms around this vacancy. Two further starting structures for DFT had a new bond between two of the vacancy's anions. Those gave no clearly lower form."]}, "run_times": {"this_property": ["The learned potential PET-OMat, relaxations of a supercell with a vacancy (63 atoms, 1 defect position): 34 s on 16 vCPUs (AMD EPYC).", "r²SCAN relaxation in a fixed cell, 7 runs (4 k-points): from 21 s (63 atoms, 5 steps) to 50 s (63 atoms, spin-polarised, 4 steps) on 16 vCPUs (AMD EPYC), summing to 4.0 min.", "r²SCAN single point, 14 runs (63 atoms, spin-polarised): from 19 s (4 k-points) to 74 s (3×3×3 k-mesh) on 16 vCPUs (AMD EPYC), summing to 8.9 min.", "r²SCAN single point, 2 runs (8 atoms): 4 s (32 k-points) and 8 s (6×6×6 k-mesh) on 4 vCPUs (AMD EPYC).", "Together these used 3.6 vCPU-hours.", "Its runs, timed or not, include those on the perfect crystal, but not any shared ones behind its element's energy."]}}